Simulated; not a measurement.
{"material": "amorphous Ga₀.₆In₀.₄O₁.₅ on GaN", "family": "amorphous insulators on GaN and silicon carbide", "design": {"channel": "GaN", "host": "Ga", "guest": "In", "share": 0.4, "nitrogen": 0}, "what": "one periodic stack of amorphous Ga₀.₆In₀.₄O₁.₅ and GaN(0001), with two interfaces", "formula": "Ga150In20H18N120O84", "method": "Quenched from the melt with the learned potential PET-MAD, and partly relaxed in r²SCAN with the channel's inner planes held. The barriers use this stack's line-up, HSE06 edges for the channel, and dielectric-dependent PBE0 edges for the vibrating glass. The channel is two mirrored halves, whose backs are capped with hydrogen and face each other across a gap.", "check_against_measurements": {"summary": "Barriers for holes were compared with 18 photoemission values from three groups, mostly of simple oxides on GaN. A change of insulator within one group's values was 0.63 eV off, against 1.03 eV for predicting no change, but among the metal oxides alone it was hardly better than predicting no change. Barriers for electrons failed the same check (1.6 eV off, no better than no change), and oxynitrides, the interface's own dipole and the other properties are unchecked.", "properties": {"barrier for holes": {"bar": "missed, with an error in a change of 0.63 eV, where 0.5 was allowed and predicting no change gives 1.03", "least_change_taken_as_resolved": "0.65 eV"}}, "failed": {"barrier for electrons": "an error in a change of 1.63 eV, against a bar of 0.50 and 1.60 for predicting no change"}}, "known_limit": "Against 12 measured cases on GaN and SiC, ten of this method's conduction edges were within about 0.8 eV, as often high as low. MgO's was about 3 eV too low, and that of an oxide of Al and Ti 1.5 eV too high. So a change in the barrier for electrons between insulators was no better than predicting none.", "caveats": ["By our own rule, a cell is partly crystallised if its cations' strongest Bragg peak is over half a perfect crystal's. Glassy ones have 0.15 to 0.4 of it, and some lie between.", "The hybrid's gaps of these glasses can miss those of real films by about 2 eV either way. Silica's is 9.9 eV against a measured 8.9 (Afanas'ev and Stesmans, 2000), and MgO's barriers on GaN are 2.3 eV for holes and 0.1 for electrons, against a measured 1.2 and 2.8 (Supardan and colleagues, 2019)."], "against_photoemission": "This very pair wasn't compared. In the check's Ga₂O₃ on GaN, the insulator's conduction edge over the channel's valence edge is 0.38 eV below one group's measured value, and the barrier for holes is within 0.1 eV of one group's measured value. This design may miss by another amount.", "quench_ps": 14.1, "partly_crystallised": false, "strongest_bragg_peak_of_the_cations": 0.319, "barriers_ev": {"electrons": -0.932, "holes": 1.405}, "r2scan_gap_at_one_k_point_ev": 1.83, "largest_force_left_ev_angstrom": 0.087, "structure_from_learned_potential": {"lattice_angstrom": [[9.567, 5.524, 0.0], [-9.567, 5.524, 0.0], [0.0, 0.0, 46.368]], "sites_fractional": [["Ga", 0.9984, 0.5019, 0.6063], ["Ga", 0.1637, 0.8364, 0.6012], ["Ga", 0.9963, 0.0012, 0.6059], ["Ga", 0.1624, 0.3339, 0.6059], ["Ga", 0.3282, 0.6661, 0.6046], ["Ga", 0.3313, 0.1685, 0.603], ["Ga", 0.4958, 0.4988, 0.605], ["Ga", 0.6632, 0.8342, 0.6052], ["Ga", 0.4971, 0.001, 0.6048], ["Ga", 0.6678, 0.3346, 0.6053], ["Ga", 0.8333, 0.6711, 0.6043], ["Ga", 0.8273, 0.1663, 0.6065], ["N", 0.1624, 0.6655, 0.5907], ["N", 0.3343, 0.0031, 0.5897], ["N", 0.1624, 0.1683, 0.5914], ["N", 0.3296, 0.4985, 0.5912], ["N", 0.4957, 0.8331, 0.5915], ["N", 0.5019, 0.3358, 0.5911], ["N", 0.6632, 0.6668, 0.5915], ["N", 0.8286, 0.0019, 0.5915], ["N", 0.6641, 0.1673, 0.5913], ["N", 0.8342, 0.5034, 0.5915], ["N", 0.9949, 0.8368, 0.5899], ["N", 0.995, 0.3332, 0.5923], ["Ga", 0.1659, 0.6656, 0.5489], ["Ga", 0.3343, 0.0008, 0.5484], ["Ga", 0.1655, 0.1667, 0.5493], ["Ga", 0.3328, 0.4994, 0.5493], ["Ga", 0.4996, 0.8333, 0.5494], ["Ga", 0.5009, 0.334, 0.5492], ["Ga", 0.6662, 0.6667, 0.5494], ["Ga", 0.8328, 0.0005, 0.5496], ["Ga", 0.6667, 0.1668, 0.5493], ["Ga", 0.834, 0.5006, 0.5494], ["Ga", 0.9987, 0.8341, 0.5485], ["Ga", 0.9991, 0.3331, 0.5499], ["N", 0.0, 0.5, 0.5353], ["N", 0.1667, 0.8333, 0.5353], ["N", 0.0, 0.0, 0.5353], ["N", 0.1667, 0.3333, 0.5353], ["N", 0.3333, 0.6667, 0.5353], ["N", 0.3333, 0.1667, 0.5353], ["N", 0.5, 0.5, 0.5353], ["N", 0.6667, 0.8333, 0.5353], ["N", 0.5, 0.0, 0.5353], ["N", 0.6667, 0.3333, 0.5353], ["N", 0.8333, 0.6667, 0.5353], ["N", 0.8333, 0.1667, 0.5353], ["Ga", 0.0, 0.5, 0.4931], ["Ga", 0.1667, 0.8333, 0.4931], ["Ga", 0.0, 0.0, 0.4931], ["Ga", 0.1667, 0.3333, 0.4931], ["Ga", 0.3333, 0.6667, 0.4931], ["Ga", 0.3333, 0.1667, 0.4931], ["Ga", 0.5, 0.5, 0.4931], ["Ga", 0.6667, 0.8333, 0.4931], ["Ga", 0.5, 0.0, 0.4931], ["Ga", 0.6667, 0.3333, 0.4931], ["Ga", 0.8333, 0.6667, 0.4931], ["Ga", 0.8333, 0.1667, 0.4931], ["N", 0.1667, 0.6667, 0.4793], ["N", 0.3333, 1.0, 0.4793], ["N", 0.1667, 0.1667, 0.4793], ["N", 0.3333, 0.5, 0.4793], ["N", 0.5, 0.8333, 0.4793], ["N", 0.5, 0.3333, 0.4793], ["N", 0.6667, 0.6667, 0.4793], ["N", 0.8333, 1.0, 0.4793], ["N", 0.6667, 0.1667, 0.4793], ["N", 0.8333, 0.5, 0.4793], ["N", 0.0, 0.8333, 0.4793], ["N", 1.0, 0.3333, 0.4793], ["Ga", 0.1667, 0.6667, 0.4371], ["Ga", 0.3333, 1.0, 0.4371], ["Ga", 0.1667, 0.1667, 0.4371], ["Ga", 0.3333, 0.5, 0.4371], ["Ga", 0.5, 0.8333, 0.4371], ["Ga", 0.5, 0.3333, 0.4371], ["Ga", 0.6667, 0.6667, 0.4371], ["Ga", 0.8333, 1.0, 0.4371], ["Ga", 0.6667, 0.1667, 0.4371], ["Ga", 0.8333, 0.5, 0.4371], ["Ga", 0.0, 0.8333, 0.4371], ["Ga", 1.0, 0.3333, 0.4371], ["N", 0.0, 0.5, 0.4233], ["N", 0.1667, 0.8333, 0.4233], ["N", 0.0, 0.0, 0.4233], ["N", 0.1667, 0.3333, 0.4233], ["N", 0.3333, 0.6667, 0.4233], ["N", 0.3333, 0.1667, 0.4233], ["N", 0.5, 0.5, 0.4233], ["N", 0.6667, 0.8333, 0.4233], ["N", 0.5, 0.0, 0.4233], ["N", 0.6667, 0.3333, 0.4233], ["N", 0.8333, 0.6667, 0.4233], ["N", 0.8333, 0.1667, 0.4233], ["Ga", 0.0, 0.5, 0.3811], ["Ga", 0.1667, 0.8333, 0.3811], ["Ga", 0.0, 0.0, 0.3811], ["Ga", 0.1667, 0.3333, 0.3811], ["Ga", 0.3333, 0.6667, 0.3811], ["Ga", 0.3333, 0.1667, 0.3811], ["Ga", 0.5, 0.5, 0.3811], ["Ga", 0.6667, 0.8333, 0.3811], ["Ga", 0.5, 0.0, 0.3811], ["Ga", 0.6667, 0.3333, 0.3811], ["Ga", 0.8333, 0.6667, 0.3811], ["Ga", 0.8333, 0.1667, 0.3811], ["N", 0.1667, 0.6667, 0.3673], ["N", 0.3333, 1.0, 0.3673], ["N", 0.1667, 0.1667, 0.3673], ["N", 0.3333, 0.5, 0.3673], ["N", 0.5, 0.8333, 0.3673], ["N", 0.5, 0.3333, 0.3673], ["N", 0.6667, 0.6667, 0.3673], ["N", 0.8333, 1.0, 0.3673], ["N", 0.6667, 0.1667, 0.3673], ["N", 0.8333, 0.5, 0.3673], ["N", 0.0, 0.8333, 0.3673], ["N", 1.0, 0.3333, 0.3673], ["H", 0.3333, 1.0, 0.3453], ["H", 0.1667, 0.1667, 0.3453], ["H", 0.3333, 0.5, 0.3453], ["H", 0.5, 0.8333, 0.3453], ["H", 0.6667, 0.6667, 0.3453], ["H", 0.6667, 0.1667, 0.3453], ["H", 0.8333, 0.5, 0.3453], ["H", 0.0, 0.8333, 0.3453], ["H", 1.0, 0.3333, 0.3453], ["Ga", 0.0012, 0.4917, 0.0003], ["Ga", 0.1711, 0.8266, 0.0004], ["Ga", 0.005, 0.9936, 0.9978], ["Ga", 0.1702, 0.3276, 0.0016], ["Ga", 0.3337, 0.6588, 0.9986], ["Ga", 0.3339, 0.1601, 0.0005], ["Ga", 0.5027, 0.4928, 0.001], ["Ga", 0.6633, 0.8241, 0.9961], ["Ga", 0.5038, 0.9944, 0.0], ["Ga", 0.6705, 0.3271, 0.0018], ["Ga", 0.8319, 0.659, 0.0002], ["Ga", 0.835, 0.1613, 0.0001], ["N", 0.1685, 0.659, 0.0141], ["N", 0.3365, 0.9948, 0.0138], ["N", 0.1673, 0.1595, 0.0142], ["N", 0.3363, 0.4955, 0.0139], ["N", 0.4997, 0.8256, 0.0129], ["N", 0.5015, 0.3262, 0.0147], ["N", 0.6665, 0.6627, 0.0137], ["N", 0.8339, 0.9912, 0.0112], ["N", 0.6689, 0.1593, 0.0148], ["N", 0.8364, 0.495, 0.0142], ["N", 0.0023, 0.8268, 0.0133], ["N", 0.0016, 0.3257, 0.0145], ["Ga", 0.1672, 0.6657, 0.0558], ["Ga", 0.334, 0.9994, 0.0558], ["Ga", 0.1664, 0.1652, 0.0559], ["Ga", 0.3339, 0.5001, 0.0559], ["Ga", 0.5002, 0.8319, 0.0551], ["Ga", 0.5, 0.3325, 0.0562], ["Ga", 0.6668, 0.667, 0.0555], ["Ga", 0.8332, 0.998, 0.0545], ["Ga", 0.6669, 0.1654, 0.0563], ["Ga", 0.8342, 0.4999, 0.056], ["Ga", 0.0004, 0.8328, 0.0554], ["Ga", 0.9999, 0.3323, 0.0561], ["N", 0.0, 0.5, 0.0698], ["N", 0.1667, 0.8333, 0.0698], ["N", 0.0, 0.0, 0.0698], ["N", 0.1667, 0.3333, 0.0698], ["N", 0.3333, 0.6667, 0.0698], ["N", 0.3333, 0.1667, 0.0698], ["N", 0.5, 0.5, 0.0698], ["N", 0.6667, 0.8333, 0.0698], ["N", 0.5, 0.0, 0.0698], ["N", 0.6667, 0.3333, 0.0698], ["N", 0.8333, 0.6667, 0.0698], ["N", 0.8333, 0.1667, 0.0698], ["Ga", 0.0, 0.5, 0.112], ["Ga", 0.1667, 0.8333, 0.112], ["Ga", 0.0, 0.0, 0.112], ["Ga", 0.1667, 0.3333, 0.112], ["Ga", 0.3333, 0.6667, 0.112], ["Ga", 0.3333, 0.1667, 0.112], ["Ga", 0.5, 0.5, 0.112], ["Ga", 0.6667, 0.8333, 0.112], ["Ga", 0.5, 0.0, 0.112], ["Ga", 0.6667, 0.3333, 0.112], ["Ga", 0.8333, 0.6667, 0.112], ["Ga", 0.8333, 0.1667, 0.112], ["N", 0.1667, 0.6667, 0.1258], ["N", 0.3333, 1.0, 0.1258], ["N", 0.1667, 0.1667, 0.1258], ["N", 0.3333, 0.5, 0.1258], ["N", 0.5, 0.8333, 0.1258], ["N", 0.5, 0.3333, 0.1258], ["N", 0.6667, 0.6667, 0.1258], ["N", 0.8333, 1.0, 0.1258], ["N", 0.6667, 0.1667, 0.1258], ["N", 0.8333, 0.5, 0.1258], ["N", 0.0, 0.8333, 0.1258], ["N", 1.0, 0.3333, 0.1258], ["Ga", 0.1667, 0.6667, 0.168], ["Ga", 0.3333, 1.0, 0.168], ["Ga", 0.1667, 0.1667, 0.168], ["Ga", 0.3333, 0.5, 0.168], ["Ga", 0.5, 0.8333, 0.168], ["Ga", 0.5, 0.3333, 0.168], ["Ga", 0.6667, 0.6667, 0.168], ["Ga", 0.8333, 1.0, 0.168], ["Ga", 0.6667, 0.1667, 0.168], ["Ga", 0.8333, 0.5, 0.168], ["Ga", 0.0, 0.8333, 0.168], ["Ga", 1.0, 0.3333, 0.168], ["N", 0.0, 0.5, 0.1818], ["N", 0.1667, 0.8333, 0.1818], ["N", 0.0, 0.0, 0.1818], ["N", 0.1667, 0.3333, 0.1818], ["N", 0.3333, 0.6667, 0.1818], ["N", 0.3333, 0.1667, 0.1818], ["N", 0.5, 0.5, 0.1818], ["N", 0.6667, 0.8333, 0.1818], ["N", 0.5, 0.0, 0.1818], ["N", 0.6667, 0.3333, 0.1818], ["N", 0.8333, 0.6667, 0.1818], ["N", 0.8333, 0.1667, 0.1818], ["Ga", 0.0, 0.5, 0.224], ["Ga", 0.1667, 0.8333, 0.224], ["Ga", 0.0, 0.0, 0.224], ["Ga", 0.1667, 0.3333, 0.224], ["Ga", 0.3333, 0.6667, 0.224], ["Ga", 0.3333, 0.1667, 0.224], ["Ga", 0.5, 0.5, 0.224], ["Ga", 0.6667, 0.8333, 0.224], ["Ga", 0.5, 0.0, 0.224], ["Ga", 0.6667, 0.3333, 0.224], ["Ga", 0.8333, 0.6667, 0.224], ["Ga", 0.8333, 0.1667, 0.224], ["N", 0.1667, 0.6667, 0.2379], ["N", 0.3333, 1.0, 0.2379], ["N", 0.1667, 0.1667, 0.2379], ["N", 0.3333, 0.5, 0.2379], ["N", 0.5, 0.8333, 0.2379], ["N", 0.5, 0.3333, 0.2379], ["N", 0.6667, 0.6667, 0.2379], ["N", 0.8333, 1.0, 0.2379], ["N", 0.6667, 0.1667, 0.2379], ["N", 0.8333, 0.5, 0.2379], ["N", 0.0, 0.8333, 0.2379], ["N", 1.0, 0.3333, 0.2379], ["H", 0.3333, 1.0, 0.2599], ["H", 0.1667, 0.1667, 0.2599], ["H", 0.3333, 0.5, 0.2599], ["H", 0.5, 0.8333, 0.2599], ["H", 0.6667, 0.6667, 0.2599], ["H", 0.6667, 0.1667, 0.2599], ["H", 0.8333, 0.5, 0.2599], ["H", 0.0, 0.8333, 0.2599], ["H", 1.0, 0.3333, 0.2599], ["O", 0.8975, 0.9891, 0.8673], ["O", 0.5155, 0.2258, 0.7511], ["O", 0.8674, 0.2999, 0.8012], ["O", 0.4728, 0.8319, 0.8125], ["O", 0.8745, 0.1152, 0.7483], ["O", 0.967, 0.3254, 0.6942], ["In", 0.8246, 0.8414, 0.6717], ["O", 0.5128, 0.1531, 0.9203], ["O", 0.816, 0.7522, 0.9128], ["O", 0.8377, 0.6802, 0.6446], ["Ga", 0.8957, 0.1937, 0.8275], ["O", 0.341, 0.2786, 0.7923], ["O", 0.5785, 0.0145, 0.7585], ["O", 0.698, 0.3551, 0.6447], ["Ga", 0.3824, 0.1463, 0.7799], ["In", 0.033, 0.9699, 0.8365], ["Ga", 0.5664, 0.5326, 0.7239], ["O", 0.6485, 0.8956, 0.8946], ["Ga", 0.7128, 0.2492, 0.8736], ["O", 0.1499, 0.3358, 0.6464], ["O", 0.8197, 0.6549, 0.9611], ["O", 0.5476, 0.2463, 0.8651], ["Ga", 0.5307, 0.2157, 0.712], ["O", 0.3114, 0.6468, 0.644], ["O", 0.0391, 0.8109, 0.8591], ["Ga", 0.2913, 0.3013, 0.8303], ["O", 0.5749, 0.5861, 0.8033], ["Ga", 0.1656, 0.6387, 0.9408], ["O", 0.2014, 0.975, 0.9152], ["O", 0.5178, 0.1677, 0.8075], ["O", 0.9708, 0.0948, 0.8093], ["O", 0.8272, 0.3693, 0.7469], ["Ga", 0.0414, 0.4556, 0.8794], ["O", 0.7811, 0.9954, 0.692], ["O", 0.6657, 0.1887, 0.6938], ["O", 0.2553, 0.888, 0.7425], ["O", 0.9687, 0.8174, 0.6964], ["In", 0.8808, 0.6115, 0.8507], ["O", 0.4596, 0.6836, 0.8569], ["O", 0.0241, 0.4798, 0.9613], ["O", 0.8376, 0.1859, 0.9602], ["Ga", 0.6726, 0.1656, 0.9414], ["In", 0.2952, 0.6428, 0.8278], ["O", 0.3906, 0.7365, 0.742], ["O", 0.2346, 0.8684, 0.6877], ["Ga", 0.3614, 0.9812, 0.9362], ["O", 0.7321, 0.6874, 0.855], ["O", 0.8468, 0.5119, 0.6918], ["Ga", 0.5496, 0.5976, 0.8429], ["In", 0.2044, 0.8131, 0.8829], ["Ga", 0.6619, 0.6254, 0.9368], ["O", 0.003, 0.2814, 0.8612], ["O", 0.6382, 0.6648, 0.6942], ["O", 0.2662, 0.9696, 0.7944], ["O", 0.842, 0.5507, 0.8082], ["Ga", 0.4123, 0.1044, 0.8409], ["In", 0.6744, 0.9302, 0.734], ["O", 0.7202, 0.1167, 0.8477], ["O", 0.4908, 0.0074, 0.6451], ["O", 0.5067, 0.6257, 0.9146], ["O", 0.3308, 0.1634, 0.6421], ["In", 0.6796, 0.2106, 0.7775], ["Ga", 0.1074, 0.8578, 0.7706], ["Ga", 0.3264, 0.0042, 0.6591], ["Ga", 0.4117, 0.4666, 0.7849], ["Ga", 0.5165, 0.794, 0.927], ["Ga", 0.9366, 0.0093, 0.7712], ["O", 0.8622, 0.4326, 0.8705], ["O", 0.5334, 0.3845, 0.6992], ["Ga", 0.0146, 0.3108, 0.9432], ["O", 0.6515, 0.8327, 0.645], ["O", 0.9692, 0.0043, 0.6446], ["O", 0.3659, 0.8263, 0.916], ["O", 0.983, 0.6679, 0.7566], ["O", 0.4899, 0.4904, 0.6452], ["Ga", 0.1671, 0.5005, 0.6667], ["O", 0.142, 0.1687, 0.6963], ["O", 0.129, 0.4563, 0.914], ["O", 0.3231, 0.6379, 0.9579], ["O", 0.5049, 0.8658, 0.6947], ["O", 0.8074, 0.1705, 0.6473], ["Ga", 0.763, 0.8214, 0.8841], ["Ga", 0.1759, 0.1259, 0.9331], ["Ga", 0.8539, 0.5401, 0.7312], ["O", 0.1724, 0.3171, 0.9616], ["O", 0.5042, 0.4701, 0.9612], ["O", 0.3413, 0.158, 0.9604], ["Ga", 0.4798, 0.3416, 0.8874], ["O", 0.5218, 0.9972, 0.9599], ["In", 0.9995, 0.7998, 0.9364], ["O", 0.3179, 0.4885, 0.69], ["O", 0.172, 0.6167, 0.6985], ["O", 0.1895, 0.6702, 0.7939], ["O", 0.1633, 0.8574, 0.6394], ["In", 0.9805, 0.1616, 0.6721], ["O", 0.0266, 0.1684, 0.9193], ["O", 0.0434, 0.9881, 0.9591], ["O", 0.6145, 0.4455, 0.914], ["O", 0.1922, 0.8144, 0.9609], ["O", 0.706, 0.5509, 0.7468], ["O", 0.0899, 0.007, 0.7536], ["In", 0.1541, 0.9926, 0.712], ["In", 0.0393, 0.7014, 0.6713], ["In", 0.4813, 0.6808, 0.6697], ["O", 0.4152, 0.4894, 0.7464], ["In", 0.2571, 0.5297, 0.7308], ["O", 0.637, 0.7911, 0.9568], ["Ga", 0.513, 0.307, 0.9434], ["O", 0.768, 0.8453, 0.7612], ["O", 0.9682, 0.853, 0.7977], ["Ga", 0.9391, 0.2909, 0.7344], ["In", 0.3255, 0.3022, 0.6737], ["O", 0.6644, 0.3108, 0.9625], ["O", 0.0066, 0.5029, 0.6475], ["In", 0.9916, 0.5097, 0.7851], ["O", 0.7832, 0.1976, 0.9053], ["Ga", 0.8239, 0.3375, 0.6711], ["Ga", 0.9064, 0.134, 0.8897], ["In", 0.7789, 0.6769, 0.7844], ["In", 0.3801, 0.8612, 0.7771], ["O", 0.2794, 0.4499, 0.8132], ["Ga", 0.6369, 0.0232, 0.6714], ["O", 0.148, 0.6161, 0.859], ["O", 0.3625, 0.122, 0.6942], ["In", 0.6724, 0.5081, 0.6655], ["O", 0.3807, 0.9437, 0.8581], ["O", 0.0892, 0.417, 0.7557], ["O", 0.2488, 0.1285, 0.8441], ["O", 0.3268, 0.2863, 0.913], ["Ga", 0.3183, 0.8062, 0.7132], ["O", 0.4378, 0.4137, 0.8552], ["In", 0.3306, 0.4663, 0.9336], ["In", 0.551, 0.9065, 0.8545], ["O", 0.0615, 0.6709, 0.9132]]}, "structure_after_r2scan": {"lattice_angstrom": [[9.567, 5.524, 0.0], [-9.567, 5.524, 0.0], [0.0, 0.0, 46.368]], "sites_fractional": [["Ga", 0.9985, 0.5047, 0.6064], ["Ga", 0.1639, 0.8389, 0.6014], ["Ga", 0.9966, 0.0047, 0.606], ["Ga", 0.1624, 0.3367, 0.606], ["Ga", 0.3285, 0.6689, 0.6046], ["Ga", 0.3312, 0.1711, 0.603], ["Ga", 0.4956, 0.5014, 0.6051], ["Ga", 0.6632, 0.8368, 0.6051], ["Ga", 0.4975, 0.0041, 0.6051], ["Ga", 0.6682, 0.338, 0.6056], ["Ga", 0.8338, 0.6743, 0.6044], ["Ga", 0.8274, 0.1693, 0.6066], ["N", 0.1625, 0.668, 0.5908], ["N", 0.3346, 0.0056, 0.5899], ["N", 0.1625, 0.1713, 0.5914], ["N", 0.3295, 0.5011, 0.5914], ["N", 0.496, 0.8361, 0.5916], ["N", 0.5021, 0.3384, 0.5913], ["N", 0.6632, 0.6692, 0.5917], ["N", 0.8287, 0.0046, 0.5916], ["N", 0.6644, 0.1705, 0.5916], ["N", 0.8346, 0.5064, 0.5916], ["N", 0.9956, 0.84, 0.5901], ["N", 0.995, 0.3359, 0.5925], ["Ga", 0.1658, 0.6659, 0.5489], ["Ga", 0.3345, 0.001, 0.5484], ["Ga", 0.1654, 0.1671, 0.5493], ["Ga", 0.3327, 0.4996, 0.5493], ["Ga", 0.4996, 0.8337, 0.5493], ["Ga", 0.5011, 0.3344, 0.5492], ["Ga", 0.6662, 0.667, 0.5493], ["Ga", 0.8329, 0.0009, 0.5496], ["Ga", 0.6667, 0.1671, 0.5494], ["Ga", 0.834, 0.5009, 0.5494], ["Ga", 0.9987, 0.8344, 0.5486], ["Ga", 0.9992, 0.3334, 0.5498], ["N", 0.0, 0.5, 0.5353], ["N", 0.1667, 0.8333, 0.5353], ["N", 0.0, 0.0, 0.5353], ["N", 0.1667, 0.3333, 0.5353], ["N", 0.3333, 0.6667, 0.5353], ["N", 0.3333, 0.1667, 0.5353], ["N", 0.5, 0.5, 0.5353], ["N", 0.6667, 0.8333, 0.5353], ["N", 0.5, 0.0, 0.5353], ["N", 0.6667, 0.3333, 0.5353], ["N", 0.8333, 0.6667, 0.5353], ["N", 0.8333, 0.1667, 0.5353], ["Ga", 0.0, 0.5, 0.4931], ["Ga", 0.1667, 0.8333, 0.4931], ["Ga", 0.0, 0.0, 0.4931], ["Ga", 0.1667, 0.3333, 0.4931], ["Ga", 0.3333, 0.6667, 0.4931], ["Ga", 0.3333, 0.1667, 0.4931], ["Ga", 0.5, 0.5, 0.4931], ["Ga", 0.6667, 0.8333, 0.4931], ["Ga", 0.5, 0.0, 0.4931], ["Ga", 0.6667, 0.3333, 0.4931], ["Ga", 0.8333, 0.6667, 0.4931], ["Ga", 0.8333, 0.1667, 0.4931], ["N", 0.1667, 0.6667, 0.4793], ["N", 0.3333, 1.0, 0.4793], ["N", 0.1667, 0.1667, 0.4793], ["N", 0.3333, 0.5, 0.4793], ["N", 0.5, 0.8333, 0.4793], ["N", 0.5, 0.3333, 0.4793], ["N", 0.6667, 0.6667, 0.4793], ["N", 0.8333, 1.0, 0.4793], ["N", 0.6667, 0.1667, 0.4793], ["N", 0.8333, 0.5, 0.4793], ["N", 0.0, 0.8333, 0.4793], ["N", 1.0, 0.3333, 0.4793], ["Ga", 0.1667, 0.6667, 0.4371], ["Ga", 0.3333, 1.0, 0.4371], ["Ga", 0.1667, 0.1667, 0.4371], ["Ga", 0.3333, 0.5, 0.4371], ["Ga", 0.5, 0.8333, 0.4371], ["Ga", 0.5, 0.3333, 0.4371], ["Ga", 0.6667, 0.6667, 0.4371], ["Ga", 0.8333, 1.0, 0.4371], ["Ga", 0.6667, 0.1667, 0.4371], ["Ga", 0.8333, 0.5, 0.4371], ["Ga", 0.0, 0.8333, 0.4371], ["Ga", 1.0, 0.3333, 0.4371], ["N", 0.0, 0.5, 0.4233], ["N", 0.1667, 0.8333, 0.4233], ["N", 0.0, 0.0, 0.4233], ["N", 0.1667, 0.3333, 0.4233], ["N", 0.3333, 0.6667, 0.4233], ["N", 0.3333, 0.1667, 0.4233], ["N", 0.5, 0.5, 0.4233], ["N", 0.6667, 0.8333, 0.4233], ["N", 0.5, 0.0, 0.4233], ["N", 0.6667, 0.3333, 0.4233], ["N", 0.8333, 0.6667, 0.4233], ["N", 0.8333, 0.1667, 0.4233], ["Ga", 0.0, 0.5, 0.3811], ["Ga", 0.1667, 0.8333, 0.3811], ["Ga", 0.0, 0.0, 0.3811], ["Ga", 0.1667, 0.3333, 0.3811], ["Ga", 0.3333, 0.6667, 0.3811], ["Ga", 0.3333, 0.1667, 0.3811], ["Ga", 0.5, 0.5, 0.3811], ["Ga", 0.6667, 0.8333, 0.3811], ["Ga", 0.5, 0.0, 0.3811], ["Ga", 0.6667, 0.3333, 0.3811], ["Ga", 0.8333, 0.6667, 0.3811], ["Ga", 0.8333, 0.1667, 0.3811], ["N", 0.1667, 0.6667, 0.3673], ["N", 0.3333, 1.0, 0.3673], ["N", 0.1667, 0.1667, 0.3673], ["N", 0.3333, 0.5, 0.3673], ["N", 0.5, 0.8333, 0.3673], ["N", 0.5, 0.3333, 0.3673], ["N", 0.6667, 0.6667, 0.3673], ["N", 0.8333, 1.0, 0.3673], ["N", 0.6667, 0.1667, 0.3673], ["N", 0.8333, 0.5, 0.3673], ["N", 0.0, 0.8333, 0.3673], ["N", 1.0, 0.3333, 0.3673], ["H", 0.3333, 1.0, 0.3453], ["H", 0.1667, 0.1667, 0.3453], ["H", 0.3333, 0.5, 0.3453], ["H", 0.5, 0.8333, 0.3453], ["H", 0.6667, 0.6667, 0.3453], ["H", 0.6667, 0.1667, 0.3453], ["H", 0.8333, 0.5, 0.3453], ["H", 0.0, 0.8333, 0.3453], ["H", 1.0, 0.3333, 0.3453], ["Ga", 0.0027, 0.4956, 0.0006], ["Ga", 0.1714, 0.8295, 0.0009], ["Ga", 0.0062, 0.9975, 0.9981], ["Ga", 0.1711, 0.3309, 0.0019], ["Ga", 0.3348, 0.6627, 0.9989], ["Ga", 0.3352, 0.1632, 0.0006], ["Ga", 0.5035, 0.4961, 0.0013], ["Ga", 0.6643, 0.8272, 0.9966], ["Ga", 0.5049, 0.9976, 0.0001], ["Ga", 0.6711, 0.3302, 0.0021], ["Ga", 0.8326, 0.6624, 0.0004], ["Ga", 0.836, 0.1649, 0.0003], ["N", 0.1699, 0.6625, 0.0142], ["N", 0.3376, 0.9978, 0.0138], ["N", 0.1691, 0.163, 0.0142], ["N", 0.3372, 0.499, 0.0139], ["N", 0.5009, 0.8291, 0.013], ["N", 0.5022, 0.3292, 0.0146], ["N", 0.6674, 0.6654, 0.0139], ["N", 0.835, 0.9946, 0.0113], ["N", 0.6699, 0.1623, 0.0148], ["N", 0.8374, 0.4982, 0.0142], ["N", 0.003, 0.8302, 0.0134], ["N", 0.0029, 0.3291, 0.0146], ["Ga", 0.1674, 0.6661, 0.056], ["Ga", 0.3342, 0.9998, 0.0559], ["Ga", 0.1666, 0.1656, 0.056], ["Ga", 0.334, 0.5005, 0.056], ["Ga", 0.5003, 0.8324, 0.0553], ["Ga", 0.5, 0.3327, 0.0563], ["Ga", 0.6668, 0.6673, 0.0557], ["Ga", 0.8333, 0.9984, 0.0546], ["Ga", 0.667, 0.1657, 0.0564], ["Ga", 0.8343, 0.5003, 0.0561], ["Ga", 0.0004, 0.8331, 0.0555], ["Ga", 0.0, 0.3327, 0.0563], ["N", 0.0, 0.5, 0.0698], ["N", 0.1667, 0.8333, 0.0698], ["N", 0.0, 0.0, 0.0698], ["N", 0.1667, 0.3333, 0.0698], ["N", 0.3333, 0.6667, 0.0698], ["N", 0.3333, 0.1667, 0.0698], ["N", 0.5, 0.5, 0.0698], ["N", 0.6667, 0.8333, 0.0698], ["N", 0.5, 0.0, 0.0698], ["N", 0.6667, 0.3333, 0.0698], ["N", 0.8333, 0.6667, 0.0698], ["N", 0.8333, 0.1667, 0.0698], ["Ga", 0.0, 0.5, 0.112], ["Ga", 0.1667, 0.8333, 0.112], ["Ga", 0.0, 0.0, 0.112], ["Ga", 0.1667, 0.3333, 0.112], ["Ga", 0.3333, 0.6667, 0.112], ["Ga", 0.3333, 0.1667, 0.112], ["Ga", 0.5, 0.5, 0.112], ["Ga", 0.6667, 0.8333, 0.112], ["Ga", 0.5, 0.0, 0.112], ["Ga", 0.6667, 0.3333, 0.112], ["Ga", 0.8333, 0.6667, 0.112], ["Ga", 0.8333, 0.1667, 0.112], ["N", 0.1667, 0.6667, 0.1258], ["N", 0.3333, 1.0, 0.1258], ["N", 0.1667, 0.1667, 0.1258], ["N", 0.3333, 0.5, 0.1258], ["N", 0.5, 0.8333, 0.1258], ["N", 0.5, 0.3333, 0.1258], ["N", 0.6667, 0.6667, 0.1258], ["N", 0.8333, 1.0, 0.1258], ["N", 0.6667, 0.1667, 0.1258], ["N", 0.8333, 0.5, 0.1258], ["N", 0.0, 0.8333, 0.1258], ["N", 1.0, 0.3333, 0.1258], ["Ga", 0.1667, 0.6667, 0.168], ["Ga", 0.3333, 1.0, 0.168], ["Ga", 0.1667, 0.1667, 0.168], ["Ga", 0.3333, 0.5, 0.168], ["Ga", 0.5, 0.8333, 0.168], ["Ga", 0.5, 0.3333, 0.168], ["Ga", 0.6667, 0.6667, 0.168], ["Ga", 0.8333, 1.0, 0.168], ["Ga", 0.6667, 0.1667, 0.168], ["Ga", 0.8333, 0.5, 0.168], ["Ga", 0.0, 0.8333, 0.168], ["Ga", 1.0, 0.3333, 0.168], ["N", 0.0, 0.5, 0.1818], ["N", 0.1667, 0.8333, 0.1818], ["N", 0.0, 0.0, 0.1818], ["N", 0.1667, 0.3333, 0.1818], ["N", 0.3333, 0.6667, 0.1818], ["N", 0.3333, 0.1667, 0.1818], ["N", 0.5, 0.5, 0.1818], ["N", 0.6667, 0.8333, 0.1818], ["N", 0.5, 0.0, 0.1818], ["N", 0.6667, 0.3333, 0.1818], ["N", 0.8333, 0.6667, 0.1818], ["N", 0.8333, 0.1667, 0.1818], ["Ga", 0.0, 0.5, 0.224], ["Ga", 0.1667, 0.8333, 0.224], ["Ga", 0.0, 0.0, 0.224], ["Ga", 0.1667, 0.3333, 0.224], ["Ga", 0.3333, 0.6667, 0.224], ["Ga", 0.3333, 0.1667, 0.224], ["Ga", 0.5, 0.5, 0.224], ["Ga", 0.6667, 0.8333, 0.224], ["Ga", 0.5, 0.0, 0.224], ["Ga", 0.6667, 0.3333, 0.224], ["Ga", 0.8333, 0.6667, 0.224], ["Ga", 0.8333, 0.1667, 0.224], ["N", 0.1667, 0.6667, 0.2379], ["N", 0.3333, 1.0, 0.2379], ["N", 0.1667, 0.1667, 0.2379], ["N", 0.3333, 0.5, 0.2379], ["N", 0.5, 0.8333, 0.2379], ["N", 0.5, 0.3333, 0.2379], ["N", 0.6667, 0.6667, 0.2379], ["N", 0.8333, 1.0, 0.2379], ["N", 0.6667, 0.1667, 0.2379], ["N", 0.8333, 0.5, 0.2379], ["N", 0.0, 0.8333, 0.2379], ["N", 1.0, 0.3333, 0.2379], ["H", 0.3333, 1.0, 0.2599], ["H", 0.1667, 0.1667, 0.2599], ["H", 0.3333, 0.5, 0.2599], ["H", 0.5, 0.8333, 0.2599], ["H", 0.6667, 0.6667, 0.2599], ["H", 0.6667, 0.1667, 0.2599], ["H", 0.8333, 0.5, 0.2599], ["H", 0.0, 0.8333, 0.2599], ["H", 1.0, 0.3333, 0.2599], ["O", 0.8974, 0.0045, 0.8679], ["O", 0.5181, 0.2411, 0.7514], ["O", 0.8692, 0.3191, 0.8018], ["O", 0.4742, 0.8525, 0.8133], ["O", 0.8789, 0.1338, 0.7488], ["O", 0.9714, 0.3385, 0.6946], ["In", 0.827, 0.8516, 0.6717], ["O", 0.5173, 0.1625, 0.9202], ["O", 0.8166, 0.7656, 0.9133], ["O", 0.8411, 0.6893, 0.6448], ["Ga", 0.8975, 0.2128, 0.828], ["O", 0.3443, 0.2975, 0.7926], ["O", 0.5834, 0.0309, 0.7594], ["O", 0.6998, 0.3642, 0.6452], ["Ga", 0.3855, 0.1654, 0.7803], ["In", 0.0341, 0.9875, 0.8371], ["Ga", 0.5678, 0.5454, 0.7242], ["O", 0.6457, 0.908, 0.8959], ["Ga", 0.7144, 0.2655, 0.8745], ["O", 0.153, 0.3443, 0.6467], ["O", 0.8199, 0.6631, 0.9613], ["O", 0.5494, 0.2627, 0.8656], ["Ga", 0.5349, 0.2297, 0.7123], ["O", 0.3138, 0.6549, 0.6441], ["O", 0.0406, 0.8282, 0.8596], ["Ga", 0.2939, 0.3199, 0.8305], ["O", 0.5782, 0.605, 0.8037], ["Ga", 0.1666, 0.6485, 0.9409], ["O", 0.2027, 0.9849, 0.9155], ["O", 0.5204, 0.1879, 0.808], ["O", 0.9714, 0.1125, 0.8099], ["O", 0.8299, 0.387, 0.7474], ["Ga", 0.0421, 0.4749, 0.8805], ["O", 0.7852, 0.0077, 0.6923], ["O", 0.6708, 0.2025, 0.6944], ["O", 0.2573, 0.9052, 0.7427], ["O", 0.9718, 0.83, 0.6968], ["In", 0.8812, 0.6287, 0.8516], ["O", 0.4617, 0.7015, 0.8573], ["O", 0.0266, 0.4884, 0.9615], ["O", 0.8397, 0.1943, 0.9605], ["Ga", 0.6754, 0.1739, 0.9414], ["In", 0.2975, 0.6615, 0.8283], ["O", 0.3901, 0.7512, 0.7428], ["O", 0.2366, 0.8811, 0.6883], ["Ga", 0.3644, 0.9931, 0.9364], ["O", 0.7332, 0.7044, 0.8559], ["O", 0.8506, 0.5254, 0.6923], ["Ga", 0.5519, 0.6154, 0.8434], ["In", 0.205, 0.8282, 0.8833], ["Ga", 0.6623, 0.6363, 0.937], ["O", 0.0069, 0.3013, 0.8614], ["O", 0.6412, 0.6763, 0.6943], ["O", 0.2694, 0.9884, 0.7948], ["O", 0.8448, 0.5701, 0.8089], ["Ga", 0.4138, 0.1216, 0.8412], ["In", 0.6803, 0.9494, 0.7344], ["O", 0.7228, 0.1339, 0.8484], ["O", 0.494, 0.0166, 0.6454], ["O", 0.5063, 0.6353, 0.9146], ["O", 0.3294, 0.169, 0.6422], ["In", 0.6818, 0.2282, 0.778], ["Ga", 0.1101, 0.8768, 0.7711], ["Ga", 0.3293, 0.0131, 0.6593], ["Ga", 0.4152, 0.4855, 0.7853], ["Ga", 0.5141, 0.802, 0.9278], ["Ga", 0.9406, 0.0285, 0.7718], ["O", 0.8626, 0.4495, 0.8713], ["O", 0.5366, 0.3974, 0.6997], ["Ga", 0.016, 0.3203, 0.9434], ["O", 0.654, 0.8397, 0.6451], ["O", 0.9728, 0.0143, 0.6449], ["O", 0.363, 0.8346, 0.9165], ["O", 0.9852, 0.6865, 0.7569], ["O", 0.491, 0.4968, 0.6455], ["Ga", 0.1699, 0.5102, 0.667], ["O", 0.1466, 0.1812, 0.6963], ["O", 0.131, 0.4679, 0.9143], ["O", 0.325, 0.6471, 0.9581], ["O", 0.5089, 0.8799, 0.6953], ["O", 0.81, 0.1799, 0.6476], ["Ga", 0.763, 0.8379, 0.8851], ["Ga", 0.1771, 0.1352, 0.9334], ["Ga", 0.8564, 0.5577, 0.7316], ["O", 0.1733, 0.3245, 0.9618], ["O", 0.5043, 0.4768, 0.9614], ["O", 0.3439, 0.1629, 0.9603], ["Ga", 0.4826, 0.3594, 0.8876], ["O", 0.5234, 0.0043, 0.9599], ["In", 0.9993, 0.808, 0.9366], ["O", 0.3205, 0.5001, 0.6904], ["O", 0.1749, 0.6295, 0.6984], ["O", 0.191, 0.6895, 0.7946], ["O", 0.1667, 0.8627, 0.6396], ["In", 0.9836, 0.1724, 0.6724], ["O", 0.0302, 0.1797, 0.9192], ["O", 0.0442, 0.9971, 0.9592], ["O", 0.6178, 0.4577, 0.9145], ["O", 0.1891, 0.8197, 0.9611], ["O", 0.7082, 0.5674, 0.7473], ["O", 0.0924, 0.0253, 0.7537], ["In", 0.1581, 0.0066, 0.7123], ["In", 0.0416, 0.7122, 0.6717], ["In", 0.4839, 0.6926, 0.67], ["O", 0.4188, 0.5078, 0.7468], ["In", 0.2594, 0.5444, 0.731], ["O", 0.6357, 0.7951, 0.9573], ["Ga", 0.5157, 0.3157, 0.9433], ["O", 0.771, 0.8641, 0.762], ["O", 0.9713, 0.8721, 0.7982], ["Ga", 0.9418, 0.3092, 0.7349], ["In", 0.3287, 0.3131, 0.6732], ["O", 0.6648, 0.3167, 0.9628], ["O", 0.0071, 0.509, 0.6479], ["In", 0.9934, 0.529, 0.7856], ["O", 0.7896, 0.2145, 0.9055], ["Ga", 0.8298, 0.3512, 0.6711], ["Ga", 0.9143, 0.1542, 0.8895], ["In", 0.782, 0.6958, 0.7846], ["In", 0.3823, 0.8788, 0.7775], ["O", 0.283, 0.4695, 0.8136], ["Ga", 0.6413, 0.0377, 0.6718], ["O", 0.1502, 0.6329, 0.8595], ["O", 0.3676, 0.1348, 0.6942], ["In", 0.6749, 0.5184, 0.6658], ["O", 0.3828, 0.9624, 0.8591], ["O", 0.0912, 0.4357, 0.7562], ["O", 0.25, 0.1465, 0.8444], ["O", 0.3296, 0.2967, 0.9134], ["Ga", 0.3214, 0.821, 0.7136], ["O", 0.4395, 0.4313, 0.8557], ["In", 0.3316, 0.4754, 0.934], ["In", 0.5527, 0.9242, 0.8555], ["O", 0.061, 0.6791, 0.9129]]}, "definitions": "The barrier for holes is the channel's valence edge less the insulator's, and that for electrons is the insulator's conduction edge less the channel's. By our own rule, the glass's valence edge passes over one filled level for every 20 anions, which in oxides usually puts it 0.2 to 0.7 eV under the highest, and with nitrogen can put it further. Its conduction edge passes over up to as many empty levels that are spread over fewer than ten atoms.", "run_times": ["r²SCAN and HSE06 on the channel's crystal (4 atoms): 11 s on 16 vCPUs (Intel Xeon).", "melt, quench and vibrations of the glass with PET-MAD, 6 runs (120 atoms): 1,058 to 2,500 s each on 4 vCPUs (AMD EPYC, Intel Xeon).", "r²SCAN relaxation of the glass in the DFT code, 6 runs (120 atoms): 243 to 666 s each on 16 vCPUs (Intel Xeon).", "levels of the glass in the DFT code, once with HSE06 and twice with dielectric-dependent PBE0, 6 runs (120 atoms): 557 to 1,065 s each on 16 vCPUs (Intel Xeon).", "melt and quench of the insulator on the channel with PET-MAD, 10 runs (302 atoms): 634 to 1,747 s each on 16 vCPUs (AMD EPYC, Intel Xeon).", "r²SCAN relaxation of the stack in the DFT code, 10 runs (392 atoms): 333 to 2,398 s each on 16 vCPUs (Intel Xeon)."]}